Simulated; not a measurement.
{"formula": "Fe2Pd5Zn", "space_group": "Pbam", "property": "electric field gradients and quadrupole couplings", "method": {"name": "r²SCAN", "program": "our DFT code", "known_error": "In our tests on 74 crystals, none a known magnet or with a U, 83 quadrupole couplings lay typically 10% from the measured ones, but small ones can be far off, and in four salts with nearly degenerate d orbitals Fe's Mössbauer splittings were mostly 1.6 to 3 times too large."}, "notes": ["The gradients are for atoms at rest. Vzz is the tensor's principal value of largest size. A coupling is the size of eQVzz/h, for the isotope's tabulated quadrupole moment Q (Stone, IAEA, INDC(NDS)-0833, 2021). A site's number counts its element's sites in the structure's order.", "The gradients are those of the magnetic state, whose order, uneven filling of the orbitals or slight distortion can give a site a gradient or an asymmetry that the structure's symmetry forbids. Where it makes a site's atoms differ, the largest is given. An NQR line leaves out the hyperfine field of that order, which would split it.", "The remaining notes are on the crystal's structure and ground state.", "r²SCAN puts the magnetic metals Cr, Fe and Co too low in energy beside many of their compounds, so one that has been made can seem unstable, most of all where that element is among its competing phases.", "r²SCAN can give a metal moments that are too large, or that the real one lacks, and can choose the wrong order."], "caution": "Some of these results are doubtful; see the notes after them.", "values": {"sites": {"Fe": {"Vzz_1e21_V_per_m2": 5.07, "asymmetry": 0.46}, "Pd1": {"Vzz_1e21_V_per_m2": 5.88, "asymmetry": 0.86, "isotope": "105Pd", "quadrupole_coupling_size_MHz": 93.9, "highest_NQR_line_MHz": 25.4}, "Pd2": {"Vzz_1e21_V_per_m2": -3.49, "asymmetry": 0.6, "isotope": "105Pd", "quadrupole_coupling_size_MHz": 55.7, "highest_NQR_line_MHz": 15.7}, "Pd3": {"Vzz_1e21_V_per_m2": -5.29, "asymmetry": 0.19, "isotope": "105Pd", "quadrupole_coupling_size_MHz": 84.4, "highest_NQR_line_MHz": 25.1}, "Zn": {"Vzz_1e21_V_per_m2": 2.39, "asymmetry": 0.43, "Vzz_axis": "at 80° to its shortest bond (to Pd)", "isotope": "67Zn", "quadrupole_coupling_size_MHz": 7.05, "highest_NQR_line_MHz": 2.05}}}, "structure": {"cell": {"a": 5.356, "b": 10.551, "c": 4.011}, "sites": [["Fe", "4g", 0.1915, 0.1355, 0], ["Pd", "2b", 0, 0, 0.5], ["Pd", "4g", 0.198, 0.3877, 0], ["Pd", "4h", 0.0699, 0.7414, 0.5], ["Zn", "2d", 0, 0.5, 0.5]], "relaxed_in": "r²SCAN", "starting_structure": "a calculated one from the Alexandria database"}, "ground_state": {"method": "r²SCAN", "program": "our DFT code", "energy_above_hull_meV_per_atom": 3, "magnetic_order": "antiferromagnetic"}, "notes_on_the_results": {"notes": ["The gradient at Pd1, Pd2 and Pd3 is what is left of large parts that cancel. In our repeats of gradients over 0.3 × 10²¹ V/m² that passed our other checks, our DFT code's and VASP's sizes differed by over a quarter at 3 of 36 sites of Pd and 12 of 55 of Pt.", "At Fe, Pd1, Pd2 and Pd3, a coarser mesh of k-points may change the gradient by up to a quarter, or by 0.04 × 10²¹ V/m² where it is small.", "Where the asymmetry is near 1, Vzz's sign and axis say little."]}, "run_times": {"this_property": ["Our DFT code, r²SCAN single point with electric field gradients, 2 runs (32 atoms, spin-polarised): 93 s (120 k-points) and 2.4 min (240 k-points) on 16 vCPUs (Intel Xeon)."]}}